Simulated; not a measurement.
{"formula": "Cu2AlF6", "space_group": "Pnnm", "property": "magnetic ground state among collinear orders", "method": {"name": "r²SCAN+U (U = 3 eV on Cu)", "program": "dft", "known_error": "It can choose the wrong order, or give one to a crystal that really has none, and on three antiferromagnets of divalent Cu in our tests, r²SCAN with a U made the strongest coupling 1.3 to 1.9 times the measured one. Its competing phases and elements may have used any of our builds. Put on one zero, their energies agreed within 0.13 meV per atom in nine of ten, but about one magnetic run in fifty ended in another state."}, "notes": ["The moments are spins alone, and a site's is that within a sphere whose radius is about 0.4 of its atom's shortest bond.", "A label such as F1 counts that element's sites, in the structure's order.", "In our tests on five chlorides and bromides, the gap in r²SCAN with a U was up to 1.5 eV too narrow. We have tested no fluoride, whose gap may be several eV too narrow."], "caution": "Some of these results are doubtful; see the notes after them.", "structure": {"cell": {"a": 4.868, "b": 5.328, "c": 8.431}, "sites": [["Cu", "4e", 0, 0, 0.1937], ["Al", "2c", 0, 0.5, 0], ["F", "4g", 0.1709, 0.1945, 0], ["F", "8h", 0.2238, 0.624, 0.1517]], "relaxed_in": "r²SCAN+U (U = 3 eV on Cu)", "starting_structure": "a calculated one from the Alexandria database"}, "values": {"magnetic_order": "ferromagnetic", "kind_of_order_is_decided_in_this_method": false, "net_moment_μB_per_formula_unit": 1.0, "magnetisation_T": 0.11, "site_moments_μB": {"Cu": 0.43, "F1": 0.03}, "list_of_orders": [{"order": "parallel spins", "energy_meV_per_magnetic_atom": 0}, {"order": "spins opposed in none of the Cu–Cu pairs at 3.27 Å, half at 3.73 Å and none at 5.33 Å", "energy_meV_per_magnetic_atom": 0.6}, {"order": "spins opposed in none of the Cu–Cu pairs at 3.27 Å, half at 3.73 Å and all at 5.33 Å", "energy_meV_per_magnetic_atom": 0.6}, {"order": "spins opposed in none of the Cu–Cu pairs at 3.27 Å and all at 3.73 Å", "energy_meV_per_magnetic_atom": 1.2}, {"order": "spins opposed in all of the Cu–Cu pairs at 3.27 Å and half at 3.73 Å", "energy_meV_per_magnetic_atom": 32}]}, "ground_state": {"method": "r²SCAN+U", "program": "dft", "energy_above_hull_meV_per_atom": 93}, "notes_on_the_results": {"notes": ["By their coarse meshes of k-points, the list's energies can be several meV off.", "The lowest calculated mixture of competing phases rests on the fitted energy of Cu, with which that metal's compounds are usually off by 0.1 eV for each of its atoms, and seldom by over 0.3. Alloys and other metal-rich compounds of Cu are left out in r²SCAN+U, and one of them might lower the mixture.", "The magnetic order is undecided, since the lowest states are too close to rank with confidence. One of them has opposed spins and no net moment, and the values are for another.", "This is the lowest state found from 16 collinear starts. The list's distances and energies, per Cu, are from rougher runs with fewer k-points, on the structure relaxed from parallel spins. With the full k-points, and relaxed only where that promised a gain, the best other state of short period (spins opposed in none of the pairs at 3.27 Å, half at 3.73 Å and all at 5.33 Å) lies 0.6 meV per Cu higher. An order that turns over less often, as with two layers up and two down, or unevenly, as with one spin in four, lies closer to parallel spins, at +0.6 meV per Cu with the full k-points, but isn't counted as the best other state. The list leaves out further states, from +18.8 up.", "The electrons with a U may settle in several states, and this is the lowest that a search found in this cell."]}}